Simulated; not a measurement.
{"formula": "Sr4Ge5Si2", "space_group": "P2/m", "property": "optical response and colour of a metal", "method": {"name": "r²SCAN", "program": "dft", "known_error": "In our tests on 21 metals, its reflectance near 633 nm missed the measured one by 4 percentage points in the median, but by 19 to 28 in copper, TiN and AuAl₂, and in an earlier test by 38 in VN."}, "notes": ["The spectrum is that of independent particles, without local fields or spin–orbit coupling. The free electrons' damping isn't calculated, but taken as 0.1 eV. The transitions between bands are smeared by 0.1 eV, and their lifetimes, which would smooth peaks and dips, are left out.", "A reflectance is a flat surface's at normal incidence, and the colour is that of its mirror reflection in daylight. They and ε are means over polarisations. The film is free-standing and has that mean ε, and the sunlight is AM1.5G. The sphere is far smaller than the wavelength, and a value for a range is a mean over photon energy. The dip is the lowest clear local minimum from 390 to 750 nm, and its place is only rough.", "The lowest plasmon is taken as the first energy at which ε₁ rises through zero with an ε₂ under 2, or under 5 if that zero is sharp. The strongest peak of energy loss can lie far higher. Over 8 eV ε₁ often grazes zero, so the plasmon can be many eV wide, and another zero could have counted. Its energy hasn't been tested against measurement."], "structure": {"cell": {"a": 7.244, "b": 4.717, "c": 8.135, "beta": 91.74}, "sites": [["Sr", "2m", 0.2343, 0, 0.3667], ["Sr", "2m", 0.2695, 0, 0.8686], ["Ge", "1b", 0, 0.5, 0], ["Ge", "2n", 0.0851, 0.5, 0.643], ["Ge", "2n", 0.389, 0.5, 0.1209], ["Si", "2n", 0.42, 0.5, 0.6226]], "relaxed_in": "r²SCAN", "starting_structure": "a calculated one from the Alexandria database"}, "values": {"unscreened_plasma_energy_of_free_electrons_eV": 3.04, "least_unscreened_plasma_energy_over_polarisations_eV": 2.74, "polarisation_of_plasmon_and_onset": "in the direction in which the crystal conducts best", "lowest_plasmon_eV": 12.91, "interband_onset_eV": null, "reflectance_percent": {"450 nm": 47, "550 nm": 45, "633 nm": 43, "650 nm": 43}, "permittivity_at_633_nm": {"ε1": 0.6, "ε2": 16}, "dip_in_reflectance": {"wavelength_nm": 400, "reflectance_percent": 42}, "interband_ε2": {"0.5 eV": 39, "0.75 eV": 33, "1 eV": 28, "1.25 eV": 23, "1.5 eV": 18, "2 eV": 16, "3 eV": 10, "5 eV": 6.7}, "colour_CIELAB": {"L*": 73, "a*": -1, "b*": -3, "C*": 3}, "sunlight_absorbed_by_an_opaque_piece_percent": 50, "daylight_through_a_10_nm_film_percent": 31, "width_of_hyperbolic_range_eV": 0.0, "absorption_of_a_small_sphere_in_water_um2_per_um3": {"400 to 700 nm": 14, "700 to 1350 nm": 8.9}, "mean_interband_ε2_from_800_to_2500_nm": 28}, "ground_state": {"method": "r²SCAN", "program": "dft", "energy_above_hull_meV_per_atom": 56, "magnetic_order": "none"}, "notes_on_the_results": {"notes": ["The free electrons' plasma energy is 3.04 eV (3.5 at 12° from c, 2.9 along b and 2.7 at 10° from a). The plasmon is given for light polarised in the direction in which the crystal conducts best. With the transitions between bands, the lowest plasmon lies at 12.91 eV, where that polarisation's ε₁ rises through zero and ε₂, with the free electrons' part, is 0.28.", "For light polarised in the direction in which the crystal conducts best, the ε₂ of the transitions between bands is already over 1 at 0.3 eV, the lowest energy that is looked at, so no onset is given. A clear window, in which it stays under 1 just above the plasmon, is looked for only where the plasmon lies under 5 eV.", "At 633 nm, by axis, ε is −6.5 + 26i at 41° from c, 3.6 + 3.4i along b and 4.7 + 19i at 40° from a. Depending on the polarisation, the reflectance runs from 18 to 62%, a contrast of 44 points.", "The absorption of a small sphere of it in water has no strong, clear peak between 0.5 and 5 eV, but rises to 72 μm² per μm³ by 5 eV. The sphere's plasmon needs ε₁ near −3.5 and a small ε₂.", "From 0.43 eV to 5.90 eV, ε₁ is negative for one polarisation and positive for another. But to count as hyperbolic it has to be larger in size than ε₂ in both, and no such range is 0.05 eV wide. Within that stretch it comes nearest at 3.72 eV, where ε is −6.4 + 9.5i at 13° from c and 6.3 + 6.9i along b."]}, "run_times": {"this_property": ["r²SCAN single point with independent-particle optics (11 atoms, 216 k-points, 158 bands, k·p interpolation between the k-points): 83 s on 16 vCPUs (Intel Xeon)."]}}